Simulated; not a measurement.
{"formula": "K6Sn3As5", "space_group": "Pmmn", "property": "orbital make-up of the electronic states", "method": {"name": "r²SCAN+rVV10, with Löwdin's projections of the states", "program": "our DFT code", "known_error": "In our tests on 61 crystals, our DFT code and VASP agreed within 0.05 eV on a centre and 1 point on a share nine times in ten, but another choice of orbitals often changes a share by 10 to 60% of itself, and typically moves a centre by 0.1 eV, or by 0.3 for an early metal's d and 0.7 for a metal's p."}, "notes": ["Our DFT code projects the states on free atoms' orbitals, made orthogonal by Löwdin's method, and our own script averages over energy, so counts and shares are approximate.", "A shell's centre is the mean energy of the middle 80% of its filled states, over all its element's atoms, and its marks are the means around their 10% and 90% points. Its count includes its share of the bonds, so a formally empty shell has one too.", "Energies are from the valence-band top, and states are counted down to −17 eV. A shell may have gaps between its marks, so its centre is a mean and needn't be a level. Weight in a distant band can pull a mark far out, and the centre too.", "The shares of the highest filled and the lowest empty state are means over any states that are degenerate with them. Those within 0.3 eV can differ, since a flatter band nearby can outweigh that state.", "The rest of the states lies in shells that aren't named, such as most elements' outer s, or in no orbital, as between the atoms. Most metals' empty p shells aren't projected on, so their neighbours' counts and shares take in part of that weight.", "These states are calculated without spin–orbit coupling, which would split Sn 5p."], "caution": "The crystal's structure or ground state is in some doubt; see the notes after the results.", "structure": {"origin_choice": 2, "cell": {"a": 10.699, "b": 14.723, "c": 10.873}, "sites": [["K", "2a", 0.25, 0.25, 0.0985], ["K", "2b", 0.25, 0.75, 0.5847], ["K", "4e", 0.25, 0.0306, 0.5867], ["K", "8g", 0.0432, 0.1014, 0.8944], ["K", "8g", 0.0478, 0.1014, 0.2984], ["Sn", "4e", 0.25, 0.6228, 0.8799], ["Sn", "4e", 0.25, 0.6475, 0.2658], ["Sn", "4f", 0.0805, 0.25, 0.6034], ["As", "2a", 0.25, 0.25, 0.4236], ["As", "2a", 0.25, 0.25, 0.7831], ["As", "4e", 0.25, 0.5207, 0.0901], ["As", "4f", 0.5686, 0.25, 0.0986], ["As", "8g", 0.0581, 0.6054, 0.4086]], "relaxed_in": "r²SCAN+rVV10", "starting_structure": "a measured one from the Crystallography Open Database"}, "values": {"filled_shells": {"K 3p": {"electrons_per_atom": 6.0, "centre_eV": -14.54, "lower_mark_eV": -14.9, "upper_mark_eV": -14.4}, "Sn 5s": {"electrons_per_atom": 1.4, "centre_eV": -7.19, "lower_mark_eV": -11.2, "upper_mark_eV": -4.1}, "Sn 5p": {"electrons_per_atom": 2.4, "centre_eV": null, "lower_mark_eV": null, "upper_mark_eV": -0.9}, "As 4s": {"electrons_per_atom": 1.7, "centre_eV": -9.91, "lower_mark_eV": -11.3, "upper_mark_eV": -5.4}, "As 4p": {"electrons_per_atom": 4.1, "centre_eV": -1.7, "lower_mark_eV": -4.7, "upper_mark_eV": -0.4}}, "shares_within_0.3_eV_of_the_valence_band_top_percent": {"As 4p": 72, "Sn 5p": 14, "Sn 5s": 5, "As 4s": 1, "the rest": 9}, "shares_within_0.3_eV_of_the_conduction_band_bottom_percent": {"As 4p": 43, "Sn 5s": 26, "Sn 5p": 11, "As 4s": 4, "the rest": 15}, "shares_of_the_highest_filled_state_percent": {"As 4p": 68, "Sn 5p": 14, "Sn 5s": 5, "As 4s": 1, "the rest": 12}, "shares_of_the_lowest_empty_state_percent": {"As 4p": 40, "Sn 5s": 29, "Sn 5p": 13, "As 4s": 2, "the rest": 16}}, "ground_state": {"method": "r²SCAN+rVV10", "program": "our DFT code", "energy_above_hull_meV_per_atom": 0, "magnetic_order": "none"}, "notes_on_the_results": {"notes": ["Part of Sn 5p lies far down, among the s bands, which pull its lower mark down to −10.3 eV, and can pull its centre too, which comes out at −3.36 eV, so neither is given as a value.", "The highest energy at which K 3p holds most of the states is −14.36 eV, and the next band begins 2.45 eV above that.", "The remaining notes are on the crystal's structure and ground state.", "At its size, the gap in r²SCAN+rVV10 is typically 20 to 40% too narrow, by our tests, and can be under half the real one."]}, "run_times": {"this_property": ["Our DFT code, r²SCAN+rVV10 single point with density of states (56 atoms, 3×3×3 k-mesh, 120-point k-mesh for the density of states): 17 min on 16 vCPUs (Intel Xeon)."]}}